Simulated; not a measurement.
{"formula": "CdSnP2", "space_group": "I-42d", "property": "relaxed structure and ground state", "method": {"name": "RPBE", "program": "dft", "in_general": "The crystal is relaxed with density functional theory in a plane-wave PAW code, using RPBE, a GGA functional, with spin. DFT starts from a learned potential's guess (PET-MAD or PET-OMat) where that lies near the starting structure, and from the starting structure too where the guess goes far. A few collinear magnetic orders are tried wherever a moment survives, and the relaxation keeps the starting symmetry unless such an order lowers it. All this is at 0 K, for perfectly ordered crystals, without zero-point energy, spin–orbit coupling, a Hubbard U or long-range dispersion forces."}, "values": {"volume_Å3_per_atom": 27.02, "density_g_per_cm3": 4.5, "formation_energy_eV_per_atom": -0.126, "band_gap_eV": 0.23, "least_direct_gap_eV": 0.23, "magnetic_order": "none"}, "structure": {"cell": {"a": 6.045, "c": 11.828}, "sites": [["Cd", "4a", 0, 0, 0], ["Sn", "4b", 0, 0, 0.5], ["P", "8d", 0.2581, 0.25, 0.125]], "relaxed_in": "RPBE", "starting_structure": "a calculated one from the Materials Project", "before_relaxation": {"space_group": "I-42d", "cell": {"a": 5.931, "c": 11.618}, "sites": [["Cd", "4a", 0, 0, 0], ["Sn", "4b", 0, 0, 0.5], ["P", "8d", 0.2582, 0.25, 0.125]]}}, "notes_on_the_results": {"notes": ["Relaxed CdSnP₂: space group I-42d, 8 atoms in the primitive cell, 27.02 Å³ per atom, 4.50 g/cm³", "Neighbours: Cd has 4 P at 2.63 Å [CdP₄ tetrahedron]. Sn has 4 P at 2.57 Å [SnP₄ tetrahedron]. P has 2 Sn at 2.57 Å and 2 Cd at 2.63 Å.", "Formation energy: −0.126 eV per atom, from hcp Cd (space group P6_3/mmc), grey Sn (space group Fd-3m) and black P (space group Cmce; measured enthalpies start from red P or else from white P, which lies higher).", "Magnetism: no moments survive from a start with parallel spins.", "Band gap (RPBE): 0.23 eV, direct, at Γ."]}, "run_times": {"this_calculation": ["RPBE single point, 5 runs (8 atoms): from 2 s (75 k-points, light settings) to 9 s (75 k-points, spin-polarised) on 4 vCPUs (AMD EPYC), summing to 26 s.", "RPBE relaxation (8 atoms, 5×5×5 k-mesh, 5 steps): 22 s on 4 vCPUs (AMD EPYC).", "RPBE single point with band energies, 3 runs (8 atoms, 5×5×5 k-mesh): from 5 s (bands at 3 k-points) to 12 s (bands at 70 k-points) on 4 vCPUs (AMD EPYC), summing to 22 s.", "Together these used 4.7 vCPU-minutes."]}}